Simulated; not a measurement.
{"series": "Core levels after adsorption of compounds of W on bare monoclinic ZrO₂(-111)", "what_changes": "the ligands", "about": "These values are gathered from the members' own records, and the series may have further members that aren't given here. A pair of members is compared in the methods that have both. The methods disagree on it if two put it in opposite orders, each by more than any stated margin, and it's otherwise too close to tell if one is within that margin. Signs are counted likewise. A percentage is null where the mean size is within the margin. Agreement between methods doesn't show that they're right.", "quantities": [{"quantity": "W 4f7/2 binding energy from the clean face's vacuum level, in eV", "methods_and_checks": ["Plane-wave PAW DFT in VASP 6.6.1, as the difference of total energies with and without a core hole, corrected on a surface for the hole's periodic images. Each functional takes the same structure, which r²SCAN+rVV10 in our DFT code relaxed, mostly from a learned potential's proposal. Each element's binding energies are tied to one measured line, so the functionals' agreement on their size shows little, and it's their changes between members that test them. The runs have a frozen core, and on our test molecules r²SCAN's 2p shifts of Al, Si, P and S were on average 6 to 7% larger than all-electron PySCF's, by up to 0.6 eV, and some metals' were off by as large a share or more. A small shift whose initial- and final-state parts nearly cancel can be off by a larger one. A member with unlike atoms of an element gives the sort that its note names. Unless the quantity names an element, that atom can be of another element from one member to the next, as the one that binds comes first. Outside metals each face has its own zero, its vacuum level, so a change of binding energy between faces includes that of their potentials, and spectra wouldn't show it as it stands. Members can differ in their site and coverage, and their own records have the known errors."], "members": [{"member": "WF6", "note": "4f7/2 of W in WF6, bonded to 6 F, and to O of the surface; its own record has a doubt; its sort is unchecked against measurements. Its energy was slow to settle, probably as electrons drifted into a level that the hole pulls down, so every functional's value may include some or all of that transfer.", "r²SCAN": 42.68, "HSE06": 43.38, "PBEsol": 42.07}, {"member": "W(CO)6", "note": "4f7/2 of W in W(CO)6, bonded to 6 C; its sort is unchecked against measurements", "r²SCAN": 36.38, "HSE06": 36.17, "PBEsol": 36.29}], "agreement": {"margin": 0.1, "all methods": {"on_each_member's_sign": {"agree": 2, "disagree": 0}, "on_each_pair's_order": {"agree": 1, "disagree": 0}}, "HSE06 against r²SCAN": {"on_each_member's_sign": {"agree": 2, "disagree": 0}, "on_each_pair's_order": {"agree": 1, "disagree": 0}, "mean_difference": 0.245, "mean_absolute_difference_as_percent_of_the_mean_size": 1.2, "mean_absolute_difference_in_changes_between_members_as_percent_of_their_mean_size": 14.4}, "PBEsol against r²SCAN": {"on_each_member's_sign": {"agree": 2, "disagree": 0}, "on_each_pair's_order": {"agree": 1, "disagree": 0}, "mean_difference": -0.35, "mean_absolute_difference_as_percent_of_the_mean_size": 0.9, "mean_absolute_difference_in_changes_between_members_as_percent_of_their_mean_size": 8.3}}}, {"quantity": "shift from the substrate's own line, of a surface atom that the species has changed, in eV", "methods_and_checks": ["Plane-wave PAW DFT in VASP 6.6.1, as the difference of total energies with and without a core hole, corrected on a surface for the hole's periodic images. Each functional takes the same structure, which r²SCAN+rVV10 in our DFT code relaxed, mostly from a learned potential's proposal. Each element's binding energies are tied to one measured line, so the functionals' agreement on their size shows little, and it's their changes between members that test them. The runs have a frozen core, and on our test molecules r²SCAN's 2p shifts of Al, Si, P and S were on average 6 to 7% larger than all-electron PySCF's, by up to 0.6 eV, and some metals' were off by as large a share or more. A small shift whose initial- and final-state parts nearly cancel can be off by a larger one. A member with unlike atoms of an element gives the sort that its note names. Unless the quantity names an element, that atom can be of another element from one member to the next, as the one that binds comes first. Outside metals each face has its own zero, its vacuum level, so a change of binding energy between faces includes that of their potentials, and spectra wouldn't show it as it stands. Members can differ in their site and coverage, and their own records have the known errors."], "members": [{"member": "WF6", "note": "3d5/2 of surface Zr bonded to 6 O, and to F of the species; its sort is unchecked against measurements", "r²SCAN": 0.22, "HSE06": 0.25, "PBEsol": 0.2}, {"member": "W(CO)6", "note": "3d5/2 of surface Zr bonded to 6 O, and to O of the species; its own record has a doubt; its sort is unchecked against measurements. Its energy was slow to settle, probably as electrons drifted into a level that the hole pulls down, so every functional's value may include some or all of that transfer.", "HSE06": 0.04, "PBEsol": 0.0}]}]}